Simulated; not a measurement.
{"material": "amorphous Ti₆₅Al₃₅ oxide", "family": "optical oxide films and glasses", "design": {"base": "Ti", "second": "Al", "second_percent": 35, "third": null, "third_percent": 0, "fourth": null, "fourth_percent": 0}, "nominal_atomic_percent": {"Al": 12.39, "O": 64.6, "Ti": 23.01}, "method": "One cell of this glass, which learned potentials quenched from the melt and DFT then relaxed. One cell's values scatter about the glass's. Springs kept the hot anions from pairing. So fast a quench leaves more disorder than a real glass has, and the composition may really crystallise or unmix. VASP then calculated the cells in r²SCAN+rVV10 at one k-point, without spin. A cell counts as relaxed if no force is over 0.15 eV/Å. A learned potential proposes how the ions follow a strain or a field, and directions in which it slides are pinned. That can leave one cell's modulus a fifth too high. The moduli are Voigt's averages, an upper bound. Neighbours are counted within 1.32 times the cation's usual distance to its three nearest anions, and their means are over the cations. The mean bond length averages each kind of bond's median. The formation energy is from the elements' crystals and molecules, whose runs had their own cutoff and k-meshes, with no correction. The electrons' responses are plain r²SCAN's. The spectrum is of independent electrons on a finer mesh, with the empty bands raised by HSE06's shift. Tauc's line is fitted where α is 30,000 to 200,000 per cm, and no gap is given where it ends well below the cells' lowest transitions. The index is at 633 nm, from ε∞ in a finite field, with that spectrum's dispersion.", "check_against_measurements": {"summary": "Against measurements on dense films and bulk glasses of oxides and oxynitrides, this method's mean error, and its root-mean-square error in a change, were: density 1% low and 5% (45 cases); Young's modulus 18% low and 21% (29 cases); index 1% high and 3% (34 cases); dielectric constant κ 3% low and 37% (76 cases); Tauc gap 13% low and 23% (31 cases, and 1 with no value). Over amorphous materials of all sorts, they were 1% high and 2% for 50 bond lengths, and 1% high and 13% for 53 coordination numbers. No formation energy or thermal conductivity was compared.", "properties": {"density": {"bar": "met", "least_change_taken_as_resolved": "12%"}, "Young's modulus": {"bar": "missed, with an error in a change of 21% (23% among films), against a bar of 11% and 64% for predicting no change", "least_change_taken_as_resolved": "26%"}, "refractive index": {"bar": "missed, with an error in a change of 4.1% among films, against a bar of 3.5% and 19% for predicting no change", "least_change_taken_as_resolved": "7%"}, "dielectric constant κ": {"bar": "missed, with an error in a change of 37% (45% among films), against a bar of 15% and 90% for predicting no change", "least_change_taken_as_resolved": "57%"}, "Tauc gap": {"bar": "missed, with an error in a change of 23%, against a bar of 9% and 39% for predicting no change", "least_change_taken_as_resolved": "26%"}, "mean bond length": {"bar": "missed, with an error in a change of 2.7% among films, against a bar of 2% and 22% for predicting no change", "least_change_taken_as_resolved": "4%"}, "mean coordination number": {"bar": "missed, with an error in a change of 13% (15% among films), against a bar of 10% and 69% for predicting no change", "least_change_taken_as_resolved": "17%"}}}, "atoms_in_the_cell": {"Al": 12, "O": 62, "Ti": 22}, "density_g_per_cm3": 3.565, "youngs_modulus_gpa": 135.335, "mean_coordination": 5.206, "mean_bond_length_angstrom": 1.899, "formation_energy_ev_per_atom": -3.26, "static_dielectric_constant": 17.504, "refractive_index": 2.137, "tauc_gap_ev": 4.135, "bulk_modulus_gpa": 112.263, "shear_modulus_gpa": 52.089, "electronic_dielectric_constant": 4.346, "hse06_gap_between_levels_at_gamma_ev": 4.24, "failures": [], "structure_from_the_learned_potential": {"cubic_cell_side_angstrom": 10.324, "positions_angstrom": {"Al": [[0.646, 2.725, 5.639], [5.565, 7.183, 9.736], [8.893, 2.954, 8.073], [1.968, 2.322, 2.934], [1.93, 2.494, 8.27], [4.494, 3.893, 7.296], [8.323, 8.001, 5.54], [9.53, 9.695, 1.107], [9.412, 1.922, 2.789], [0.157, 5.77, 4.873], [0.744, 8.441, 6.487], [2.411, 10.193, 10.236]], "O": [[8.749, 4.703, 7.707], [3.33, 1.694, 1.78], [5.541, 5.808, 4.349], [2.697, 8.973, 8.949], [2.208, 0.635, 4.024], [8.892, 6.279, 5.316], [8.3, 3.42, 2.523], [3.801, 4.12, 0.505], [5.405, 3.768, 2.935], [7.395, 6.142, 2.222], [0.883, 4.456, 5.835], [2.216, 9.32, 6.214], [3.687, 4.923, 5.809], [8.47, 9.776, 9.881], [1.916, 1.919, 6.605], [1.669, 6.24, 8.545], [5.835, 5.018, 7.104], [6.932, 6.963, 6.357], [0.411, 2.46, 3.955], [0.035, 10.158, 2.68], [0.116, 8.298, 8.082], [4.515, 5.926, 9.213], [8.924, 4.824, 0.334], [8.412, 2.421, 9.733], [0.322, 2.951, 8.803], [5.314, 7.412, 1.144], [4.765, 2.548, 6.187], [3.398, 6.191, 3.001], [7.241, 2.596, 7.365], [10.24, 7.1, 0.384], [5.436, 8.446, 8.521], [0.481, 2.366, 1.559], [0.287, 5.841, 3.151], [2.596, 6.887, 0.654], [1.202, 6.853, 5.815], [3.587, 9.609, 1.114], [4.928, 2.731, 8.718], [2.009, 8.265, 2.973], [2.824, 4.063, 8.085], [8.457, 8.33, 1.7], [5.689, 1.702, 0.893], [8.623, 0.915, 1.496], [4.91, 8.795, 3.176], [1.251, 4.687, 0.462], [8.357, 1.261, 4.075], [9.996, 8.835, 5.153], [3.145, 2.825, 4.363], [7.56, 3.892, 5.008], [7.279, 8.623, 4.18], [9.496, 2.216, 6.48], [6.392, 9.858, 1.545], [2.667, 1.49, 9.533], [3.529, 7.021, 6.975], [6.492, 0.397, 8.858], [7.37, 7.189, 9.659], [0.801, 9.589, 0.216], [4.254, 0.337, 6.992], [2.35, 4.116, 2.709], [4.972, 8.488, 5.789], [8.125, 8.989, 7.047], [4.867, 0.756, 4.028], [6.66, 0.593, 5.955]], "Ti": [[7.35, 8.977, 8.598], [3.649, 7.855, 2.124], [3.682, 8.916, 7.355], [7.086, 4.498, 3.181], [4.153, 2.477, 0.176], [3.435, 1.356, 5.408], [2.933, 5.42, 9.769], [8.522, 6.521, 0.684], [1.076, 9.494, 3.892], [1.027, 7.862, 9.511], [4.773, 0.371, 2.144], [7.43, 1.059, 0.166], [5.775, 1.479, 7.545], [2.214, 5.669, 6.825], [6.731, 8.182, 2.32], [7.639, 5.174, 6.459], [10.17, 3.487, 0.265], [5.857, 9.662, 4.821], [5.161, 6.495, 5.976], [1.683, 5.676, 2.075], [4.007, 4.523, 3.815], [7.857, 2.033, 5.521]]}}, "structure_relaxed_by_dft": {"cubic_cell_side_angstrom": 10.333, "positions_angstrom": {"Al": [[0.637, 2.732, 5.644], [5.583, 7.177, 9.739], [8.897, 2.954, 8.079], [1.973, 2.309, 2.941], [1.934, 2.498, 8.278], [4.505, 3.904, 7.315], [8.324, 8.016, 5.551], [9.541, 9.699, 1.12], [9.415, 1.941, 2.798], [0.158, 5.785, 4.873], [0.744, 8.441, 6.494], [2.414, 10.196, 10.239]], "O": [[8.752, 4.709, 7.729], [3.332, 1.698, 1.785], [5.553, 5.81, 4.361], [2.69, 8.971, 8.954], [2.203, 0.653, 4.048], [8.901, 6.292, 5.327], [8.286, 3.424, 2.554], [3.789, 4.121, 0.51], [5.398, 3.779, 2.923], [7.392, 6.146, 2.23], [0.887, 4.466, 5.826], [2.222, 9.318, 6.232], [3.691, 4.933, 5.814], [8.475, 9.781, 9.9], [1.918, 1.933, 6.606], [1.686, 6.252, 8.543], [5.843, 5.031, 7.115], [6.938, 6.975, 6.381], [0.417, 2.462, 3.956], [0.053, 10.154, 2.683], [0.103, 8.296, 8.084], [4.522, 5.926, 9.23], [8.924, 4.812, 0.373], [8.427, 2.412, 9.742], [0.322, 2.954, 8.8], [5.324, 7.426, 1.135], [4.768, 2.558, 6.207], [3.396, 6.189, 2.991], [7.245, 2.583, 7.375], [10.239, 7.095, 0.357], [5.449, 8.455, 8.534], [0.477, 2.371, 1.559], [0.307, 5.873, 3.149], [2.589, 6.888, 0.661], [1.215, 6.862, 5.817], [3.605, 9.618, 1.099], [4.93, 2.736, 8.73], [2.065, 8.327, 3.003], [2.83, 4.067, 8.093], [8.481, 8.321, 1.714], [5.695, 1.695, 0.895], [8.642, 0.916, 1.508], [4.934, 8.798, 3.164], [1.249, 4.685, 0.441], [8.385, 1.248, 4.095], [10.0, 8.838, 5.167], [3.175, 2.831, 4.366], [7.551, 3.901, 5.02], [7.28, 8.621, 4.185], [9.494, 2.236, 6.479], [6.413, 9.865, 1.53], [2.67, 1.485, 9.539], [3.543, 7.027, 6.987], [6.495, 0.401, 8.875], [7.383, 7.186, 9.664], [0.803, 9.585, 0.223], [4.255, 0.34, 6.993], [2.345, 4.1, 2.715], [4.979, 8.503, 5.795], [8.099, 9.037, 7.04], [4.853, 0.75, 4.012], [6.633, 0.62, 5.937]], "Ti": [[7.351, 8.988, 8.608], [3.647, 7.857, 2.118], [3.683, 8.926, 7.355], [7.074, 4.519, 3.187], [4.16, 2.475, 0.183], [3.442, 1.366, 5.412], [2.934, 5.419, 9.776], [8.535, 6.52, 0.688], [1.079, 9.519, 3.913], [1.029, 7.869, 9.513], [4.782, 0.368, 2.133], [7.442, 1.045, 0.17], [5.772, 1.475, 7.555], [2.216, 5.667, 6.824], [6.737, 8.187, 2.311], [7.646, 5.182, 6.47], [10.17, 3.481, 0.253], [5.863, 9.671, 4.811], [5.168, 6.505, 5.988], [1.689, 5.643, 2.064], [4.008, 4.533, 3.815], [7.847, 2.041, 5.519]]}}, "run_times": ["melt and quench on the learned potential PET-MAD-S 1.6, 6 runs (96 to 99 atoms): 3,731 to 5,355 s each on 4 vCPUs (AMD EPYC, Intel Xeon).", "r²SCAN+rVV10 relaxation in VASP, 6 runs (96 to 99 atoms): 1,215 to 3,074 s each on 16 vCPUs (AMD EPYC, Intel Xeon).", "r²SCAN response to a field in VASP, 4 runs (96 to 99 atoms): 789 to 1,846 s each on 16 vCPUs (AMD EPYC, Intel Xeon).", "r²SCAN+rVV10 force constants in VASP, 4 runs (96 to 99 atoms): 578 to 1,416 s each on 16 vCPUs (AMD EPYC, Intel Xeon).", "r²SCAN+rVV10 elastic constants in VASP, 6 runs (96 to 99 atoms): 891 to 3,131 s each on 16 vCPUs (AMD EPYC, Intel Xeon).", "HSE06 levels in VASP, 4 runs (96 to 99 atoms): 125 to 203 s each on 16 vCPUs (AMD EPYC, Intel Xeon).", "r²SCAN optical spectrum in VASP, 4 runs (96 to 99 atoms): 423 to 559 s each on 16 vCPUs (AMD EPYC, Intel Xeon)."]}